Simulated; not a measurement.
{"formula": "V6WMo3", "space_group": "P2_1/m", "property": "orbital make-up of the electronic states", "method": {"name": "r²SCAN, with Löwdin's projections of the states", "program": "our DFT code", "known_error": "In our tests on 61 crystals, our DFT code and VASP agreed within 0.05 eV on a centre and 1 point on a share nine times in ten, but another choice of orbitals often changes a share by 10 to 60% of itself, and typically moves a centre by 0.1 eV, or by 0.3 for an early metal's d and 0.7 for a metal's p."}, "notes": ["Our DFT code projects the states on free atoms' orbitals, made orthogonal by Löwdin's method, and our own script averages over energy, so counts and shares are approximate.", "A shell's centre is the mean energy of the middle 80% of its filled states, over all its element's atoms, and its marks are the means around their 10% and 90% points. Its count includes its share of the bonds, so a formally empty shell has one too.", "Energies are from the Fermi level, and states are counted down to −17 eV. A shell may have gaps between its marks, so its centre is a mean and needn't be a level. Weight in a distant band can pull a mark far out, and the centre too.", "Densities of states are of both spins, and are converged to about 5%, except beside narrow peaks and in dips. Those at the Fermi level are averaged over about 0.1 eV, so beside a steep edge they take in its tail.", "The rest of the states lies in shells that aren't named, such as most elements' outer s, or in no orbital, as between the atoms. Most metals' empty p shells aren't projected on, so their neighbours' counts and shares take in part of that weight.", "These states are calculated without spin–orbit coupling, which would split W 5d.", "The remaining notes are on the crystal's structure and ground state.", "r²SCAN can give a metal moments that are too large, or that the real one lacks, and can choose the wrong order."], "values": {"filled_shells": {"V 3d": {"electrons_per_atom": 3.9, "centre_eV": -1.56, "lower_mark_eV": -3.4, "upper_mark_eV": -0.3}, "W 5d": {"electrons_per_atom": 5.1, "centre_eV": -2.21, "lower_mark_eV": -3.9, "upper_mark_eV": -0.6}, "Mo 4d": {"electrons_per_atom": 5.4, "centre_eV": -2.15, "lower_mark_eV": -3.8, "upper_mark_eV": -0.6}}, "states_at_the_fermi_level_per_eV_per_atom": 0.85, "mean_states_per_eV_per_atom_in_ranges_from_the_fermi_level": {"−1.5 to 0 eV": 1.41, "−0.3 to 0 eV": 1.1, "0 to 0.3 eV": 0.73, "0 to 1.5 eV": 0.63}, "shares_at_the_fermi_level_percent": {"V 3d": 62, "Mo 4d": 17, "W 5d": 6, "the rest": 16}, "states_at_the_fermi_level_per_eV_per_atom_of_its_element": {"V 3d": 0.87, "W 5d": 0.47, "Mo 4d": 0.47}}, "structure": {"cell": {"a": 7.472, "b": 4.301, "c": 9.157, "beta": 105.77}, "sites": [["V", "2e", 0.0502, 0.25, 0.4005], ["V", "2e", 0.2487, 0.25, -0.001], ["V", "2e", 0.3517, 0.25, 0.2978], ["V", "2e", 0.4496, 0.25, 0.5993], ["V", "2e", 0.6518, 0.25, 0.2016], ["V", "2e", 0.8501, 0.25, 0.7997], ["W", "2e", 0.551, 0.25, 0.8981], ["Mo", "2e", 0.1504, 0.25, 0.698], ["Mo", "2e", 0.7445, 0.25, 0.5031], ["Mo", "2e", 0.953, 0.25, 0.1022]], "relaxed_in": "r²SCAN", "starting_structure": "a calculated one from the Alexandria database"}, "ground_state": {"method": "r²SCAN", "program": "our DFT code", "energy_above_hull_meV_per_atom": 9, "magnetic_order": "ferromagnetic"}, "notes_on_the_results": {"notes": ["Within 1.5 eV of the Fermi level the density of states, per eV and atom and averaged over about 0.1 eV, is highest (1.77) at −0.60 eV. It stays above half of that from −2.48 to −0.03 eV, which reaches beyond those 1.5 eV. Within 1.5 eV of the Fermi level it is lowest (0.48) at +0.65 eV."]}, "run_times": {"this_property": ["Our DFT code, r²SCAN single point with density of states (20 atoms, 160 k-points, 1,080-point k-mesh for the density of states, spin-polarised): 4.0 min on 16 vCPUs (AMD EPYC)."]}}